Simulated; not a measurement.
{"formula": "Mg2AgZn", "space_group": "Pmmm", "property": "relaxed structure and formation energy", "method": {"name": "r²SCAN", "program": "dft", "known_error": "On alloys and other crystals with few anions or none in our tests, it missed measured formation enthalpies by 0.05 eV per atom and volumes by 1.5% on average. Its competing phases and elements may have used any of our builds. Put on one zero, their energies agreed within 0.13 meV per atom in nine of ten, but about one magnetic run in fifty ended in another state."}, "notes": ["The hull is built from a list of measured and predicted phases of these elements, in the same method. Most of those were relaxed by a learned potential and then loosely by DFT, which in a few left the potential's cell as it was.", "In our tests the cohesive energies of 22 transition metals missed by 0.4 eV per atom on average, and a compound carries its elements' errors in proportion.", "The states at the Fermi level are averaged over about 0.1 eV.", "The formation energy is relative to hcp Mg, fcc Ag and hcp Zn."], "values": {"formation_energy_eV_per_atom": -0.143, "energy_above_hull_meV_per_atom": 31, "cohesive_energy_eV_per_atom": 2.08, "band_gap_eV": 0.0, "states_at_fermi_level_per_eV_per_atom": 0.27, "unenhanced_sommerfeld_coefficient_mJ_per_K2_per_mol_of_atoms": 0.65, "density_g_per_cm3": 5.21, "volume_Å3_per_atom": 17.68, "magnetic_order": "none", "dimensions_of_bonding": 3, "is_polar": false, "nearest_neighbours_Å": {"Mg–Zn": 2.83, "Mg–Ag": 2.85}, "neighbours": {"Mg": "4 Zn at 2.83 Å, 4 Ag at 2.85 Å and 6 Mg (3 at 3.26, 2 at 3.29 and 1 at 3.32 Å)", "Ag": "8 Mg at 2.85 Å, 4 Ag (2 at 3.26 and 2 at 3.29 Å) and 2 Zn at 3.29 Å", "Zn": "8 Mg at 2.83 Å, 4 Zn (2 at 3.26 and 2 at 3.29 Å) and 2 Ag at 3.29 Å"}, "lowest_mixture_of_other_formulas": [{"formula": "Mg2Ag", "space_group": "Fd-3m", "share_of_atoms": 0.375, "formation_energy_eV_per_atom": -0.16, "structure_is_from": "Alexandria"}, {"formula": "MgZn2", "space_group": "P6_3/mmc", "share_of_atoms": 0.375, "formation_energy_eV_per_atom": -0.165, "structure_is_from": "the Materials Project"}, {"formula": "MgAg", "space_group": "Pm-3m", "share_of_atoms": 0.25, "formation_energy_eV_per_atom": -0.211, "structure_is_from": "the Materials Project"}], "energy_above_that_mixture_meV_per_atom": 31}, "structure": {"cell": {"a": 3.263, "b": 3.294, "c": 6.577}, "sites": [["Mg", "2q", 0, 0, 0.2521], ["Ag", "1f", 0.5, 0.5, 0], ["Zn", "1h", 0.5, 0.5, 0.5]], "relaxed_in": "r²SCAN", "before_relaxation": {"source": "a calculated one from the Alexandria database", "space_group": "Pmmm", "cell": {"a": 3.264, "b": 3.481, "c": 6.42}, "sites": [["Mg", "2q", 0, 0, 0.2544], ["Ag", "1f", 0.5, 0.5, 0], ["Zn", "1h", 0.5, 0.5, 0.5]]}}, "notes_on_the_results": {"notes": ["DFT reaches this structure both by itself and after a learned potential has taken the relaxation's first steps. No distortion of lower symmetry was looked for, except any that an order of spins or orbitals brings, so the crystal may be unstable against one.", "The crystal's structure is within 0.1 Å of space group P4/mmm.", "No lower state came from starting with parallel spins."]}, "run_times": {"relaxation_and_ground_state": ["The learned potential PET-MAD, first guess at the structure, which DFT may not use (4 atoms): 15 s on 4 vCPUs (AMD EPYC).", "r²SCAN single point, 5 runs (4 atoms): from 6 s (144 k-points, spin-polarised) to 13 s (448 k-points, spin-polarised, light settings) on 4 vCPUs (AMD EPYC), summing to 42 s.", "r²SCAN relaxation, 2 runs (4 atoms, 6 steps): 10 s (192 k-points) and 15 s (512 k-points) on 4 vCPUs (AMD EPYC).", "r²SCAN relaxation (4 atoms, 2,940 k-points, 14 steps): 34 s on 16 vCPUs (AMD EPYC).", "r²SCAN single point with band energies (4 atoms, 600 k-points, bands at 472 k-points): 12 s on 4 vCPUs (AMD EPYC).", "Together these used 15 vCPU-minutes."]}}